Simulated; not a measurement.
{"formula": "Ag5MnCl8", "space_group": "I-4", "property": "Bader charges", "method": {"name": "r²SCAN+U+rVV10 (U = 1.7 eV on Mn), with Bader's analysis of the density", "program": "our DFT code", "known_error": "In our tests on over 100 crystals, our DFT code's and VASP's mean charges of an element differed by 0.01 e in the median, and by about 0.3 e at most, in perchlorates, where our DFT code's match a calculation with all the electrons."}, "notes": ["Sites are numbered by element in the order of the structure's list, and are given only where an element's atoms differ by 0.05 e or more.", "A Bader charge is not an oxidation state: in a salt it's usually smaller, and in an alloy it also counts how the atoms share the space.", "Our own script averages the atoms' charges, and gives any maximum of the density on a bond between two like atoms of a non-metal or metalloid to those atoms.", "Electrons between the atoms, as in an electride, count as an atom's unless the density has a maximum there.", "The remaining notes are on the crystal's structure and ground state.", "r²SCAN+U+rVV10 can choose the wrong magnetic order, or give one to a crystal that really has none."], "caution": "The crystal's structure or ground state is in some doubt; see the notes after the results.", "values": {"mean_charges_e": {"Ag": 0.67, "Mn": 1.45, "Cl": -0.6}, "charges_of_unlike_sites_e": {"Ag1": 0.63, "Ag2": 0.68, "Cl1": -0.63, "Cl2": -0.57}, "mean_basin_volumes_Å3": {"Ag": 18.8, "Mn": 12.7, "Cl": 25.0}}, "structure": {"cell": {"a": 8.681, "c": 8.13}, "sites": [["Ag", "2a", 0, 0, 0], ["Ag", "8g", 0.2414, 0.3108, 0.8742], ["Mn", "2c", 0, 0.5, 0.25], ["Cl", "8g", 0.033, 0.7683, 0.3408], ["Cl", "8g", 0.0476, 0.714, 0.9104]], "relaxed_in": "r²SCAN+U+rVV10 (U = 1.7 eV on Mn)", "starting_structure": "a calculated one from the Alexandria database"}, "ground_state": {"method": "r²SCAN+U+rVV10", "program": "our DFT code", "energy_above_hull_meV_per_atom": 39, "magnetic_order": "ferromagnetic", "kind_of_order_is_decided_in_this_method": false}, "notes_on_the_results": {"notes": ["The remaining notes are on the crystal's structure and ground state.", "The crystal's relaxation moved far from the starting structure.", "The magnetic order is undecided, since the lowest states are too close to rank with confidence. The spins lie 7.4 Å or more apart and hardly couple, so they would be paramagnetic at all but the lowest temperatures.", "The ground state's Fermi level lies about 0.2 eV below a gap of about 2.3 eV, with 1 hole between them for every 14 atoms.", "The crystal comes out as a metal with its U, which suits insulators: a U favours moments, and an order of charges or orbitals that would open a gap can be missed."]}, "run_times": {"this_property": ["Our DFT code, r²SCAN+U+rVV10 single point with Bader charges (14 atoms, 360 k-points, spin-polarised): 1.9 min on 16 vCPUs (Intel Xeon)."]}}